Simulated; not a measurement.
{"formula": "C4H8Br2CuN2O4", "space_group": "C2/c", "property": "Bader charges", "method": {"name": "r²SCAN+rVV10, with Bader's analysis of the density", "program": "our DFT code", "known_error": "In our tests on over 100 crystals, our DFT code's and VASP's mean charges of an element differed by 0.01 e in the median, and by about 0.3 e at most, in perchlorates, where our DFT code's match a calculation with all the electrons."}, "notes": ["Sites are numbered by element in the order of the structure's list, and are given only where an element's atoms differ by 0.05 e or more.", "A Bader charge is not an oxidation state: in a salt it's usually smaller, and in an alloy it also counts how the atoms share the space.", "Our own script averages the atoms' charges, and gives any maximum of the density on a bond between two like atoms of a non-metal or metalloid to those atoms.", "The remaining notes are on the crystal's structure and ground state.", "Without a U, the gap in r²SCAN+rVV10 of a compound with moments on an open d shell can be several times too narrow.", "r²SCAN+rVV10 can choose the wrong magnetic order, or give one to a crystal that really has none."], "structure": {"cell": {"a": 17.216, "b": 5.637, "c": 10.611, "beta": 115.74}, "sites": [["N", "8f", 0.0863, 0.0409, 0.5424], ["H", "8f", 0.0505, 0.3445, 0.4185], ["H", "8f", 0.1085, 0.2708, 0.1576], ["H", "8f", 0.2056, 0.3778, 0.6028], ["H", "8f", 0.2294, 0.0375, 0.7702], ["Cu", "4c", 0.25, 0.25, 0], ["C", "8f", 0.0267, 0.1926, 0.4539], ["C", "8f", 0.0593, 0.1518, 0.088], ["O", "8f", 0.1685, 0.079, 0.5844], ["O", "8f", 0.2295, 0.4615, 0.1302], ["Br", "8f", 0.1138, 0.3575, 0.8188]], "relaxed_in": "r²SCAN+rVV10", "starting_structure": "a measured one from the Crystallography Open Database"}, "values": {"mean_charges_e": {"N": -0.71, "H": 0.42, "Cu": 1.08, "C": 0.48, "O": -0.94, "Br": -0.58}, "charges_of_unlike_sites_e": {"H1": 0.19, "H2": 0.19, "H3": 0.65, "H4": 0.64, "O1": -0.65, "O2": -1.24}, "mean_basin_volumes_Å3": {"N": 9.0, "H": 3.3, "Cu": 11.3, "C": 10.4, "O": 15.7, "Br": 35.6}}, "ground_state": {"method": "r²SCAN+rVV10", "program": "our DFT code", "energy_above_hull_meV_per_atom": 340, "magnetic_order": "antiferromagnetic"}, "run_times": {"this_property": ["Our DFT code, r²SCAN+rVV10 single point with Bader charges (84 atoms, 60 k-points, spin-polarised): 2.8 min on 16 vCPUs (AMD EPYC)."]}}